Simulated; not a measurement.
{"formula": "Ni(IO3)2·2H2O", "space_group": "Pbca", "property": "Bader charges", "method": {"name": "r²SCAN+rVV10, with Bader's analysis of the density", "program": "our DFT code", "known_error": "In our tests on over 100 crystals, our DFT code's and VASP's mean charges of an element differed by 0.01 e in the median, and by about 0.3 e at most, in perchlorates, where our DFT code's match a calculation with all the electrons."}, "notes": ["Sites are numbered by element in the order of the structure's list, and are given only where an element's atoms differ by 0.05 e or more.", "A Bader charge is not an oxidation state: in a salt it's usually smaller, and in an alloy it also counts how the atoms share the space.", "Our own script averages the atoms' charges, and gives any maximum of the density on a bond between two like atoms of a non-metal or metalloid to those atoms.", "The values leave out spin–orbit coupling.", "The remaining notes are on the crystal's structure and ground state.", "Without a U, the gap in r²SCAN+rVV10 of a compound with moments on an open d shell can be several times too narrow.", "r²SCAN+rVV10 can choose the wrong magnetic order, or give one to a crystal that really has none."], "values": {"mean_charges_e": {"Ni": 1.35, "H": 0.63, "I": 2.7, "O": -1.16}, "charges_of_unlike_sites_e": {"O1": -1.13, "O2": -1.15, "O3": -1.13, "O4": -1.23}, "mean_basin_volumes_Å3": {"Ni": 8.5, "H": 1.7, "I": 17.1, "O": 15.8}}, "structure": {"cell": {"a": 6.508, "b": 9.049, "c": 11.988}, "sites": [["Ni", "4a", 0, 0, 0], ["H", "8c", 0.2491, 0.1053, 0.145], ["H", "8c", 0.2257, 0.0669, 0.6474], ["I", "8c", 0.2149, 0.7252, 0.8649], ["O", "8c", 0.0527, 0.2104, 0.9492], ["O", "8c", 0.1725, 0.2222, 0.7266], ["O", "8c", 0.1758, 0.5761, 0.3719], ["O", "8c", 0.2587, 0.0182, 0.0971]], "relaxed_in": "r²SCAN+rVV10", "starting_structure": "a calculated one from the Materials Project"}, "ground_state": {"method": "r²SCAN+rVV10", "program": "our DFT code", "energy_above_hull_meV_per_atom": 0, "magnetic_order": "antiferromagnetic"}, "run_times": {"this_property": ["Our DFT code, r²SCAN+rVV10 single point with Bader charges (60 atoms, 60 k-points, spin-polarised): 99 s on 16 vCPUs (AMD EPYC)."]}}